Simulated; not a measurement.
{"material": "amorphous Si₄₀Ge₇Te₅₃", "family": "infrared chalcogenide glasses", "design": {"base": "Te", "second": "Ge", "second_percent": 7, "third": "Si", "third_percent": 40, "fourth": null, "fourth_percent": 0}, "nominal_atomic_percent": {"Ge": 7.0, "Si": 40.0, "Te": 53.0}, "method": "One cell of this glass, which learned potentials quenched from the melt and DFT then relaxed. One cell's values scatter about the glass's. The melts were cooled under a load, which was chosen to bring six trial glasses near their measured densities. So fast a quench leaves more disorder than a real glass has, and the composition may really crystallise or unmix. VASP then calculated the cells in r²SCAN+rVV10 at one k-point, without spin. A cell counts as relaxed if no force is over 0.15 eV/Å. A learned potential proposes how the ions follow a strain or a field, and directions in which it slides are pinned. That can leave one cell's modulus a fifth too high. The moduli are Voigt's averages, an upper bound. Neighbours are counted within 0.4 Å of the sum of their covalent radii but not across four-membered rings, and their means are over the atoms. The mean bond length averages each kind of bond's median. The formation energy is from the elements' crystals and molecules, whose runs had their own cutoff and k-meshes, with no correction. The electrons' responses are plain r²SCAN's. The spectrum is of independent electrons on a finer mesh, with the empty bands raised by HSE06's shift. Tauc's line is fitted where α is 100,000 to 400,000 per cm. The index is at 1550 nm, from that spectrum alone. The index leaves out the defects' absorption, below the Tauc gap or under 0.25 eV in r²SCAN. A nearly gapless cell's index can be a fifth from the others'.", "check_against_measurements": {"summary": "Against measurements on chalcogenide films and glasses, this method's mean error, and its root-mean-square error in a change, were: density 3% low and 4% (32 cases, and 1 with no value); Young's modulus 14% low and 20% (32 cases); index 7% high and 11% (18 cases); dielectric constant κ 4% high and 24% (8 cases, and 2 with no value); Tauc gap 22% low and 29% (27 cases). Over amorphous materials of all sorts, they were 1% high and 2% for 50 bond lengths, and 1% high and 13% for 53 coordination numbers. Between like materials the Tauc gap did no better than predicting no change. There were too few cases to judge dielectric constant κ. No formation energy or thermal conductivity was compared.", "properties": {"density": {"bar": "met", "least_change_taken_as_resolved": "10%"}, "Young's modulus": {"bar": "missed, with an error in a change of 20%, against a bar of 13% and 44% for predicting no change", "least_change_taken_as_resolved": "22%"}, "refractive index": {"bar": "missed, with an error in a change of 11%, against a bar of 3.5% and 22% for predicting no change", "least_change_taken_as_resolved": "13%"}, "mean bond length": {"bar": "missed, with an error in a change of 2.7% among films, against a bar of 2% and 22% for predicting no change", "least_change_taken_as_resolved": "4%"}, "mean coordination number": {"bar": "missed, with an error in a change of 13% (15% among films), against a bar of 10% and 69% for predicting no change", "least_change_taken_as_resolved": "17%"}}, "failed": {"Tauc gap, between like materials": "an error in a change of 29%, against a bar of 9% and 24% for predicting no change"}}, "atoms_in_the_cell": {"Ge": 7, "Si": 40, "Te": 53}, "density_g_per_cm3": 4.209, "youngs_modulus_gpa": 24.548, "mean_coordination": 2.96, "mean_bond_length_angstrom": 2.508, "formation_energy_ev_per_atom": 0.056, "bulk_modulus_gpa": 18.529, "shear_modulus_gpa": 9.595, "failures": [], "structure_from_the_learned_potential": {"cubic_cell_side_angstrom": 14.84, "positions_angstrom": {"Ge": [[6.657, 6.059, 5.778], [3.354, 2.845, 9.514], [9.439, 12.336, 3.903], [7.545, 2.189, 13.869], [7.438, 12.905, 2.665], [2.096, 7.876, 1.19], [0.862, 0.966, 5.902]], "Si": [[2.598, 10.62, 6.499], [13.203, 1.141, 6.178], [7.068, 0.329, 3.433], [3.763, 13.396, 2.939], [2.983, 5.085, 10.391], [4.316, 8.04, 3.55], [11.372, 12.578, 13.334], [4.21, 1.792, 11.547], [9.443, 8.335, 7.407], [11.501, 0.708, 4.585], [12.308, 3.946, 13.556], [3.777, 5.774, 3.889], [2.453, 14.332, 14.015], [9.145, 6.252, 12.732], [11.426, 10.737, 6.233], [9.269, 9.986, 11.305], [3.632, 2.975, 13.538], [3.977, 12.344, 11.239], [6.872, 5.149, 11.049], [13.467, 7.236, 14.466], [1.917, 12.882, 6.526], [1.38, 7.661, 5.775], [11.484, 12.25, 2.681], [7.492, 11.578, 11.646], [1.192, 4.758, 7.312], [4.778, 12.453, 9.042], [4.178, 14.423, 12.405], [7.922, 12.953, 13.469], [8.314, 11.843, 0.651], [10.362, 9.262, 0.172], [10.658, 11.56, 0.512], [13.288, 1.699, 11.498], [9.827, 14.093, 5.418], [14.352, 4.515, 5.723], [10.176, 8.355, 12.837], [12.789, 14.478, 7.935], [2.533, 9.247, 4.508], [0.732, 13.505, 12.69], [2.886, 5.835, 6.122], [4.901, 5.473, 7.318]], "Te": [[10.333, 2.917, 4.165], [14.068, 6.777, 4.706], [9.25, 9.977, 5.283], [4.618, 0.919, 3.138], [9.984, 4.599, 14.439], [12.518, 7.652, 12.133], [6.079, 14.567, 14.127], [0.611, 2.927, 4.114], [0.602, 9.388, 7.451], [1.056, 6.288, 9.356], [3.083, 12.432, 0.687], [13.019, 4.195, 11.146], [2.138, 5.351, 2.004], [5.323, 10.462, 12.279], [14.685, 12.791, 8.092], [4.606, 8.479, 1.08], [8.674, 1.81, 2.153], [6.672, 6.575, 13.1], [0.987, 2.488, 8.397], [5.988, 4.5, 3.799], [1.625, 11.463, 11.503], [7.937, 9.333, 0.981], [10.681, 12.926, 7.549], [11.644, 0.397, 10.081], [13.733, 12.739, 14.228], [9.307, 5.188, 10.428], [13.958, 4.871, 0.346], [5.077, 6.522, 9.677], [13.07, 11.097, 4.4], [6.3, 8.487, 4.972], [1.448, 13.298, 4.041], [9.156, 5.933, 6.525], [5.547, 3.482, 0.223], [0.684, 0.586, 11.053], [2.647, 5.223, 12.858], [5.057, 2.968, 7.551], [12.021, 7.994, 1.549], [12.335, 3.477, 6.877], [0.768, 8.428, 13.872], [3.779, 14.27, 7.571], [6.667, 2.554, 11.163], [1.859, 1.763, 0.068], [9.838, 14.6, 13.279], [7.579, 0.264, 5.918], [4.699, 10.234, 7.877], [11.869, 8.912, 7.923], [11.374, 11.384, 11.045], [7.17, 13.138, 9.617], [0.971, 9.722, 2.621], [12.725, 1.495, 13.938], [7.978, 8.912, 9.379], [5.417, 11.738, 3.879], [12.423, 14.592, 2.432]]}}, "structure_relaxed_by_dft": {"cubic_cell_side_angstrom": 14.906, "positions_angstrom": {"Ge": [[6.784, 5.897, 5.918], [3.327, 2.28, 9.452], [9.502, 12.49, 3.887], [7.447, 2.265, 14.214], [7.547, 13.054, 2.617], [2.148, 7.936, 1.456], [0.065, 0.918, 4.575]], "Si": [[2.761, 10.473, 6.956], [13.138, 1.26, 6.131], [7.035, 0.358, 3.42], [3.792, 13.389, 2.978], [2.97, 4.57, 10.239], [4.407, 8.08, 3.797], [11.416, 12.725, 13.319], [4.328, 1.827, 11.652], [9.323, 8.384, 7.339], [11.38, 0.895, 4.627], [12.279, 4.15, 13.64], [3.914, 5.786, 3.951], [2.407, 14.52, 14.044], [9.158, 6.409, 12.87], [11.295, 10.86, 6.125], [9.314, 10.06, 11.471], [3.596, 3.068, 13.551], [4.079, 12.483, 11.462], [6.768, 5.189, 11.138], [13.623, 7.479, 14.539], [2.028, 12.727, 6.891], [1.635, 7.489, 6.198], [11.488, 12.506, 2.61], [7.53, 11.62, 11.836], [1.407, 4.01, 6.66], [4.941, 12.49, 9.297], [4.262, 14.575, 12.595], [7.935, 13.06, 13.592], [8.434, 11.948, 0.657], [10.492, 9.381, 0.277], [10.771, 11.698, 0.453], [13.317, 1.896, 11.439], [9.789, 14.273, 5.388], [14.322, 4.451, 5.504], [10.252, 8.492, 13.018], [12.926, 14.567, 7.848], [2.643, 9.182, 4.917], [0.744, 13.851, 12.519], [3.019, 5.58, 6.126], [5.012, 5.164, 7.376]], "Te": [[10.137, 3.085, 4.409], [14.308, 6.938, 5.119], [9.033, 10.283, 5.251], [4.582, 0.877, 3.009], [9.992, 4.741, 14.601], [12.605, 7.93, 12.248], [6.064, 14.588, 14.399], [14.23, 3.182, 3.372], [1.307, 8.861, 8.3], [0.794, 4.98, 8.986], [2.584, 12.62, 0.815], [12.887, 4.405, 11.196], [2.197, 5.377, 2.141], [5.338, 10.591, 12.572], [14.558, 12.574, 7.932], [4.645, 8.608, 1.331], [8.65, 1.958, 2.293], [6.669, 6.692, 13.16], [2.162, 1.757, 6.047], [6.154, 4.563, 3.751], [1.655, 11.757, 11.419], [8.076, 9.447, 1.095], [10.738, 13.12, 7.483], [11.78, 0.444, 10.028], [13.789, 13.049, 14.087], [9.242, 5.299, 10.573], [14.157, 5.079, 0.11], [4.89, 6.384, 9.633], [12.994, 11.267, 4.308], [6.328, 8.393, 5.362], [1.686, 13.021, 4.377], [9.2, 5.81, 6.857], [5.409, 3.65, 0.298], [0.694, 0.899, 10.844], [2.619, 5.24, 12.659], [5.56, 2.821, 7.959], [12.16, 8.062, 1.608], [12.42, 3.551, 7.023], [0.913, 8.682, 14.177], [3.788, 14.253, 7.899], [6.785, 2.569, 11.488], [1.825, 1.867, 0.045], [9.826, 14.728, 13.387], [7.497, 0.254, 5.911], [5.089, 10.378, 7.962], [11.784, 9.026, 7.796], [11.333, 11.558, 11.04], [7.315, 13.211, 9.845], [1.095, 9.749, 3.028], [12.762, 1.689, 13.905], [8.093, 8.988, 9.544], [5.554, 11.78, 3.725], [12.305, 14.891, 2.396]]}}, "run_times": ["melt and quench on a learned NEP in LAMMPS, and an anneal on PET-MAD-S 1.6, 6 runs (100 atoms): 1,051 to 1,115 s each on 4 vCPUs (AMD EPYC).", "r²SCAN+rVV10 relaxation in VASP, 6 runs (100 atoms): 494 to 1,816 s each on 16 vCPUs (AMD EPYC, Intel Xeon).", "r²SCAN response to a field in VASP, 2 runs (100 atoms): 2,548 to 2,716 s each on 16 vCPUs (AMD EPYC).", "r²SCAN+rVV10 force constants in VASP, 2 runs (100 atoms): 511 to 1,283 s each on 16 vCPUs (AMD EPYC, Intel Xeon).", "r²SCAN+rVV10 elastic constants in VASP, 6 runs (100 atoms): 749 to 2,393 s each on 16 vCPUs (AMD EPYC, Intel Xeon).", "HSE06 levels in VASP, 4 runs (100 atoms): 180 to 1,010 s each on 16 vCPUs (AMD EPYC, Intel Xeon).", "r²SCAN optical spectrum in VASP, 4 runs (100 atoms): 507 to 895 s each on 16 vCPUs (AMD EPYC, Intel Xeon).", "r²SCAN response to a field in VASP, with no result, 2 runs: 141 to 190 s each on 16 vCPUs (AMD EPYC, Intel Xeon)."]}